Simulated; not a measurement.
{"formula": "CoAlTeO6", "space_group": "C2/c", "property": "electric field gradients and quadrupole couplings", "method": {"name": "r²SCAN+U (U = 2.3 eV on Co)", "program": "dft", "known_error": "In our tests on 74 crystals, none a known magnet or with a U, 83 quadrupole couplings lay typically 10% from the measured ones, but small ones can be far off, and in four salts with nearly degenerate d orbitals Fe's Mössbauer splittings were mostly 1.6 to 3 times too large."}, "notes": ["The gradients are for atoms at rest. Vzz is the tensor's principal value of largest size. A coupling is the size of eQVzz/h, for the isotope's tabulated quadrupole moment Q (Stone, IAEA, INDC(NDS)-0833, 2021). A site's number counts its element's sites in the structure's order.", "Spin–orbit coupling is left out, which can move the gradients at and beside Te. In our tests it moved some heavy elements' by next to nothing, and Bi's in Bi₂Se₃ by over half.", "The gradients are those of the magnetic state, whose order, uneven filling of the orbitals or slight distortion can give a site a gradient or an asymmetry that the structure's symmetry forbids. Where it makes a site's atoms differ, the largest is given. An NQR line leaves out the hyperfine field of that order, which would split it.", "The remaining notes are on the crystal's structure and ground state.", "The crystal's structure is within 0.1 Å of space group P-31c.", "In our tests on oxides, the gap in r²SCAN with a U missed measured ones by 0.5 eV on average, and was about as often too wide as too narrow.", "r²SCAN+U can choose the wrong magnetic order, or give one to a crystal that really has none.", "With a U, an order of the d orbitals can distort a crystal far more than it really does."], "caution": "Some of these results are doubtful; see the notes after them.", "structure": {"cell": {"a": 4.897, "b": 8.546, "c": 8.689, "beta": 90.13}, "sites": [["Co", "4a", 0, 0, 0], ["Al", "4e", 0, 0.334, 0.25], ["Te", "4e", 0, 0.667, 0.25], ["O", "8f", 0.1562, 0.4986, 0.3682], ["O", "8f", 0.169, 0.1739, 0.3688], ["O", "8f", 0.1768, 0.1721, 0.868]], "relaxed_in": "r²SCAN+U (U = 2.3 eV on Co)", "starting_structure": "a calculated one from the Alexandria database"}, "values": {"sites": {"Co": {"Vzz_1e21_V_per_m2": 20.8, "asymmetry": 0.07, "isotope": "59Co", "quadrupole_coupling_size_MHz": 212, "highest_NQR_line_MHz": 45.3}, "Al": {"Vzz_1e21_V_per_m2": 0.68, "asymmetry": 0.6, "Vzz_axis": "at 71° to its shortest bond (to O)", "isotope": "27Al", "quadrupole_coupling_size_MHz": 2.4, "highest_NQR_line_MHz": 0.679}, "Te": {"Vzz_1e21_V_per_m2": 3.33, "asymmetry": 0.02}, "O1": {"Vzz_1e21_V_per_m2": 10.5, "asymmetry": 0.96, "isotope": "17O", "quadrupole_coupling_size_MHz": 6.51, "highest_NQR_line_MHz": 1.74}, "O2": {"Vzz_1e21_V_per_m2": 10.6, "asymmetry": 0.88, "isotope": "17O", "quadrupole_coupling_size_MHz": 6.58, "highest_NQR_line_MHz": 1.78}, "O3": {"Vzz_1e21_V_per_m2": 10.6, "asymmetry": 0.84, "isotope": "17O", "quadrupole_coupling_size_MHz": 6.57, "highest_NQR_line_MHz": 1.78}}}, "ground_state": {"method": "r²SCAN+U", "program": "dft", "energy_above_hull_meV_per_atom": 108, "magnetic_order": "antiferromagnetic", "kind_of_order_is_decided_in_this_method": false}, "notes_on_the_results": {"notes": ["By Löwdin's projections, Al's p orbital along the axis of Vzz holds 0.43 electrons, and the two across it 0.44 each on average. These counts move charge from anions to cations, so they compare only between sites with like neighbours, and to about 0.03 electron. In our tests an imbalance of under 0.2 electron followed the gradient poorly.", "Where the asymmetry is near 1, Vzz's sign and axis say little.", "The remaining notes are on the crystal's structure and ground state.", "The crystal's relaxation began in space group P-31c with 18 atoms in the primitive cell, and didn't keep that symmetry.", "The electrons with a U may settle in several states, and this is the lowest that a search found in this cell."]}, "run_times": {"this_property": ["r²SCAN+U single point with electric field gradients (18 atoms, 256 k-points, spin-polarised): 41 s on 16 vCPUs (AMD EPYC).", "r²SCAN+U single point (18 atoms, 256 k-points, spin-polarised): 68 s on 16 vCPUs (AMD EPYC).", "Together these used 29 vCPU-minutes."]}}